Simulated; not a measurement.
{"formula": "ScMg5", "space_group": "P4/mmm", "property": "relaxed structure and formation energy", "method": {"name": "r²SCAN", "program": "dft", "known_error": "On alloys and other crystals with few anions or none in our tests, it missed measured formation enthalpies by 0.05 eV per atom and volumes by 1.5% on average. Its competing phases and elements may have used any of our builds. Put on one zero, their energies agreed within 0.13 meV per atom in nine of ten, but about one magnetic run in fifty ended in another state."}, "notes": ["A learned potential took the relaxation's first steps, and DFT finished it. No distortion of lower symmetry was looked for, except any that an order of spins or orbitals brings, so the crystal may be unstable against one.", "The hull is built from a list of measured and predicted phases of these elements, in the same method. Most of those were relaxed by a learned potential and then loosely by DFT, which in a few left the potential's cell as it was.", "In our tests the cohesive energies of 22 transition metals missed by 0.4 eV per atom on average, and a compound carries its elements' errors in proportion.", "The states at the Fermi level are averaged over about 0.1 eV.", "A label such as Mg1 counts that element's sites, in the structure's order.", "The formation energy is relative to hcp Sc (ferromagnetic in r²SCAN, unlike the real metal; the moments lower that metal by about 40 meV per Sc atom) and hcp Mg.", "r²SCAN can give a metal moments that are too large, or that the real one lacks, and can choose the wrong order."], "caution": "Some of these results are doubtful; see the notes after them.", "values": {"formation_energy_eV_per_atom": -0.017, "energy_above_hull_meV_per_atom": 5, "cohesive_energy_eV_per_atom": 2.11, "band_gap_eV": 0.0, "states_at_fermi_level_per_eV_per_atom": 0.47, "unenhanced_sommerfeld_coefficient_mJ_per_K2_per_mol_of_atoms": 1.11, "density_g_per_cm3": 2.02, "volume_Å3_per_atom": 22.79, "magnetic_order": "ferromagnetic", "kind_of_order_is_decided_in_this_method": false, "net_moment_μB_per_formula_unit": 0.72, "dimensions_of_bonding": 3, "is_polar": false, "nearest_neighbours_Å": {"Mg–Mg": 3.09, "Sc–Mg": 3.16}, "neighbours": {"Sc": "8 Mg at 3.16 Å and 4 Sc at 3.35 Å [cuboctahedron]", "Mg1": "12 Mg (8 at 3.11 and 4 at 3.35 Å) [cuboctahedron]", "Mg2": "12 Mg (4 at 3.09, 4 at 3.11 and 4 at 3.35 Å) [cuboctahedron]", "Mg3": "8 Mg (4 at 3.09 and 4 at 3.35 Å) and 4 Sc at 3.16 Å [cuboctahedron]"}, "lowest_mixture_of_other_formulas": [{"formula": "ScMg7", "space_group": "I4/mmm", "share_of_atoms": 0.667, "formation_energy_eV_per_atom": -0.017, "structure_is_from": "Alexandria"}, {"formula": "ScMg3", "space_group": "P6_3/mmc", "share_of_atoms": 0.333, "formation_energy_eV_per_atom": -0.033, "structure_is_from": "the Materials Project"}], "energy_above_that_mixture_meV_per_atom": 5}, "structure": {"cell": {"a": 3.354, "c": 12.156}, "sites": [["Sc", "1a", 0, 0, 0], ["Mg", "1d", 0.5, 0.5, 0.5], ["Mg", "2g", 0, 0, 0.3349], ["Mg", "2h", 0.5, 0.5, 0.1724]], "relaxed_in": "r²SCAN", "before_relaxation": {"source": "a calculated one from the Alexandria database", "space_group": "P4/mmm", "cell": {"a": 3.279, "c": 12.858}, "sites": [["Sc", "1a", 0, 0, 0], ["Mg", "1d", 0.5, 0.5, 0.5], ["Mg", "2g", 0, 0, 0.3364], ["Mg", "2h", 0.5, 0.5, 0.1712]]}}, "notes_on_the_results": {"notes": ["Another structure of this formula, one from Alexandria in space group Cmmm, lies 3 meV per atom above the crystal, which counts as a tie, and has nearly the same volume.", "The magnetic order is undecided, since the lowest states are too close to rank with confidence."]}, "run_times": {"relaxation_and_ground_state": ["The learned potential PET-MAD, first guess at the structure, which DFT may not use (6 atoms): 17 s on 4 vCPUs (AMD EPYC).", "r²SCAN single point, 9 runs: from 7 s (6 atoms, 64 k-points, spin-polarised) to 21 s (6 atoms, 676 k-points, spin-polarised) on 4 vCPUs (AMD EPYC), summing to 1.9 min.", "r²SCAN single point (12 atoms, 338 k-points, spin-polarised): 10 s on 16 vCPUs (Intel Xeon).", "r²SCAN relaxation (6 atoms, 256 k-points, spin-polarised, 7 steps): 10 s on 16 vCPUs (AMD EPYC).", "r²SCAN single point (12 atoms, 324 k-points, spin-polarised): 66 s on 16 vCPUs (AMD EPYC).", "r²SCAN single point with band energies (6 atoms, 676 k-points, bands at 175 k-points, spin-polarised): 12 s on 16 vCPUs (AMD EPYC).", "Together these used 35 vCPU-minutes."]}}